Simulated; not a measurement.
{"formula": "Y2Cu3Ga4Al", "space_group": "P-4m2", "property": "plasma frequency and Fermi velocity", "method": {"name": "r²SCAN", "program": "The DFT code and BoltzTraP2 26.3.1", "known_error": "In our tests on 28 metals, its plasma frequencies missed the measured ones by 13% in the median and were mostly too high, most of all in the magnets Fe and FeSn, at 1.7 and 2.6 times the measured."}, "notes": ["BoltzTraP2 interpolated the bands from 288 irreducible k-points. The sums over the Fermi surface are at 300 K, without spin–orbit coupling. The plasma frequency is Drude's, unscreened. All electrons are taken to have one mean free path λ, which isn't calculated. Correlations that make electrons heavier are left out."], "structure": {"cell": {"a": 4.045, "c": 10.488}, "sites": [["Y", "2g", 0, 0.5, 0.256], ["Cu", "1a", 0, 0, 0], ["Cu", "2g", 0, 0.5, 0.6316], ["Ga", "1c", 0.5, 0.5, 0.5], ["Ga", "1d", 0, 0, 0.5], ["Ga", "2g", 0, 0.5, 0.8553], ["Al", "1b", 0.5, 0.5, 0]], "relaxed_in": "r²SCAN", "starting_structure": "a calculated one from the Alexandria database"}, "values": {"plasma_frequency_eV": 5.29, "rms_fermi_velocity_1e5_m_per_s": 7.4, "resistivity_times_mean_free_path_1e-16_ohm_m2": 13.8, "lowest_plasma_frequency_eV": 4.49, "highest_plasma_frequency_eV": 5.65, "resistivity_times_mean_free_path_along_best_axis_1e-16_ohm_m2": 12.3, "resistivity_times_mean_free_path_along_worst_axis_1e-16_ohm_m2": 18.5}, "ground_state": {"method": "r²SCAN", "program": "dft", "energy_above_hull_meV_per_atom": 16, "magnetic_order": "none"}, "notes_on_the_results": {"notes": ["The plasma frequency is 5.65 eV in the ab plane and 4.49 along c, with a root mean square of 5.29. On their own k-mesh, these sums have 0.34 states per eV and atom at the Fermi level.", "The resistivity times λ is 12.3 × 10⁻¹⁶ Ω m² in the ab plane and 18.5 along c, with a harmonic mean of 13.8."]}, "run_times": {"this_property": ["r²SCAN single point with band energies (10 atoms, 256 k-points, bands at 50 k-points): 12 s on 4 vCPUs (AMD EPYC).", "r²SCAN single point with band energies, 4 runs (10 atoms, 256 k-points): from 11 s (bands at 126 k-points) to 31 s (bands at 320 k-points) on 16 vCPUs (AMD EPYC), summing to 83 s.", "BoltzTraP2, band interpolation and Boltzmann transport, 3 runs (10 atoms, 6 bands): from 9 s (50 irreducible k-points) to 11 s (126 irreducible k-points) on 4 vCPUs (Intel Xeon), summing to 30 s.", "Together these used 25 vCPU-minutes."]}}